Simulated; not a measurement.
{"formula": "FeSbSe", "space_group": "P2_1/c", "property": "point defect", "of": {"defect": "Fe vacancy"}, "method": {"name": "r²SCAN supercell at one k-point, searched from several starting structures in PBEsol, corrected for its size, and set against HSE06's band edges", "program": "VASP 6.6.1, with our DFT code for the band edges and the permittivity, and pydefect 0.10.1 for the correction", "known_error": "This sort of defect wasn't checked systematically, but donors' levels deeper than 0.1 eV were 0.4 eV from measured ones on average, and anion vacancies' 0.6 eV; formation energies were 0.5 eV off for Schottky and Frenkel pairs, nearly all in halides, and a like calculation of neutral oxygen vacancies was 0.8 eV off."}, "notes": ["Charges from +2 to −4 were calculated, in a supercell of 72 atoms whose images lie 11.5 Å apart. There, at one mean-value k-point, away from Γ, VASP relaxed 18 defect structures with PBEsol, and then, with r²SCAN, the best at each charge that the defect held. A relaxation stops, often at its first step in the second functional, once it is predicted to gain under 4 meV more in the first or 8 meV in the second, and that gain is counted. One that runs out of steps may have up to 50 meV left. The size correction (after Kumagai and Oba) uses a static permittivity of 34 to 36 by axis."], "caution": "Some of these results are doubtful; see the notes after them.", "values": {"host_band_gap_eV": 1.17, "stable_charges": null, "transition_levels": [{"charges": "+1/0", "above_valence_band_eV": null, "below_conduction_band_eV": null}], "formation_energy_with_fermi_level_at_valence_band_top_eV": {"+2": 1.12, "+1": 0.36, "0": null}, "formation_energy_with_fermi_level_in_mid_gap_eV": 0.94, "growth_for_these_energies": {"favours_the_defect": "most", "chemical_potentials_from_elements_at_0_K_eV": {"Fe": -0.25}, "in_equilibrium_with": ["the phases into which the crystal would decompose, in its place", "elemental Sb", "solid Fe₄Se₅ from our own calculations"]}, "opposite_growth": {"chemical_potentials_from_elements_at_0_K_eV": {"Fe": 0.0}, "in_equilibrium_with": ["the phases into which the crystal would decompose, in its place", "elemental Fe"], "adds_to_formation_energy_eV": 0.25}, "unpaired_electrons": {"+1": 1}}, "structure": {"cell": {"a": 6.205, "b": 6.099, "c": 6.211, "beta": 113.35}, "sites": [["Fe", "4e", 0.2096, 0.0089, 0.202], ["Sb", "4e", 0.3569, 0.638, 0.1248], ["Se", "4e", 0.1461, 0.1376, 0.8278]], "relaxed_in": "r²SCAN", "starting_structure": "a calculated one from the Materials Project"}, "ground_state": {"method": "r²SCAN", "program": "our DFT code", "energy_above_hull_meV_per_atom": 137, "magnetic_order": "none"}, "notes_on_the_results": {"notes": ["Aligned by the mean electrostatic potential, HSE06's valence-band top lies 0.43 eV below r²SCAN's, and its conduction-band bottom 0.04 eV above r²SCAN's, whose gap is 0.70 eV with the supercell's settings. These values leave out spin–orbit coupling, which hardly changes the ground state's gap. Unless it is said below, a deep level stays put while those edges move, so its depth changes by that edge's shift.", "The level (+1/0) isn't given: a further electron may well be held like the one before it, but this method can't show how deeply. Whatever that state's energy, the charges +1 and −1 cross 0.80 eV above the valence-band top and 0.37 eV below the conduction-band bottom, so the donor level is at least that deep.", "At a charge of −1, with one unpaired electron, its 3 nearest Se (at first 2.32 to 2.38 Å away) move by under 0.05 Å on average, its 3 nearest Sb (at first 2.56 to 2.59 Å away) move by under 0.05 Å on average, and its nearest Fe (at first 2.81 Å away) moves about 0.1 Å outwards. At a charge of +1, with one unpaired electron, its 3 nearest Se (at first 2.32 to 2.38 Å away) move about 0.05 Å outwards, its 3 nearest Sb (at first 2.56 to 2.59 Å away) move about 0.05 Å outwards, and its nearest Fe (at first 2.81 Å away) moves about 0.1 Å outwards.", "These energies put the crystal 137 meV per atom above its competing phases of other formulas, so it is taken as level with them, which narrows the chemical potentials' range or fixes them.", "These further numbers aren't settled. A state at a charge of −3 isn't counted, since a carrier is too loosely held for this method to be trusted on its energy. If it is counted, then by r²SCAN's own states, at +2, +1, 0, −1, −2, −3 and −4, (−1/−3) lies 0.02 eV below the conduction-band bottom, and (+1/0) lies 0.02 eV inside the conduction band. A carrier in a wide orbital is counted from its band edge there, and moves with it from r²SCAN to HSE06. The energy of so spread an electron depends on the cell. At its one k-point, the perfect crystal's lowest empty level lies 0.00 eV above the conduction-band bottom.", "Two or more of the vacancy's holes can bond the anions around it in many ways, and the search began from few of those. In our tests on cations' vacancies a wider one lowered some states by over 1 eV, and changed the stable charges of 25 of 38, mostly by adding a positive one low in the gap. So at the charges that hold that many holes the energy may be too high, and a stable charge or a level may be missing or wrong. Whether a charge more negative than 0 is stable isn't known, since that turns on an energy that this method can't give.", "These numbers aren't settled, and are only for information. The charges that came out stable are +1 and −1. With the Fermi level at the valence-band top, the formation energy came out at 1.50 eV or less at a charge of 0, 1.95 eV at −1, 3.51 eV at −2 and 6.04 eV at −4. A bound isn't a run's energy, but that of the next charge with a weakly bound carrier added. Counted from the valence-band top, the runs put the level (+1/−1) at 0.80 eV.", "No growth is in equilibrium with so unstable a crystal. Its own atoms' chemical potentials are on average 0.14 eV higher than those that are used, and one element's may be several times that, which would shift the formation energies, but not the levels.", "At a charge of +2, where it isn't stable, the last carriers may be the band's own, which only so small a cell holds near the defect. HSE06 may make the gap of a non-magnetic compound of Fe far too wide, as it does pyrite's by over 1 eV, so levels may lie nearer one edge or both than is given. The edges' error also passes into the formation energies of charged states, and of those with a shallow or localised carrier.", "The remaining notes are on the crystal's structure and ground state.", "Without spin–orbit coupling, a narrow gap in r²SCAN of a compound of Sb, Te, Hg or Tl can be too wide as well as too narrow."]}, "run_times": {"this_property": ["Our DFT code, r²SCAN single point (12 atoms, 48 k-points): 12 s on 4 vCPUs (AMD EPYC).", "Our DFT code, HSE06 single point with band energies (12 atoms, 72 k-points, bands at 8 k-points): 4.6 min on 16 vCPUs (AMD EPYC).", "Our DFT code, HSE06 single point (12 atoms, 72 k-points): 1.9 min on 16 vCPUs (AMD EPYC).", "Our DFT code, r²SCAN single point with band energies (12 atoms, 96 k-points, bands at 4 k-points): 15 s on 4 vCPUs (AMD EPYC).", "Our DFT code, r²SCAN DFPT Γ-point phonons, permittivity and Born charges with their ground state (12 atoms, 180 k-points, further k-points of its own for the field's response): 4.6 min on 16 vCPUs (Intel Xeon).", "pydefect, finite-size charge corrections, 21 runs: 2 to 3 s each on 4 vCPUs, summing to 46 s.", "Its runs, timed or not, include those on the perfect crystal, and any on an element, but not those behind its hull of competing phases."]}}